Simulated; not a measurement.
{"formula": "Ca3Pt3In", "space_group": "Cmcm", "property": "electric field gradients and quadrupole couplings", "method": {"name": "r²SCAN", "program": "dft", "known_error": "These runs use's own PAW data, which differ from the ground state's."}, "notes": ["The gradients are for atoms at rest. Vzz is the tensor's principal value of largest size. A coupling is the size of eQVzz/h, for the isotope's tabulated quadrupole moment Q (Stone, IAEA, INDC(NDS)-0833, 2021). A site's number counts its element's sites in the structure's order.", "Spin–orbit coupling is left out, which can move the gradients at and beside Pt and In. In our tests it moved some heavy elements' by next to nothing, and Bi's in Bi₂Se₃ by over half."], "caution": "Some of these results are doubtful; see the notes after them.", "structure": {"cell": {"a": 4.392, "b": 10.428, "c": 14.028}, "sites": [["Ca", "4c", 0, 0.0142, 0.25], ["Ca", "8f", 0, 0.2956, 0.1073], ["Pt", "4c", 0, 0.7226, 0.25], ["Pt", "8f", 0, 0.4109, 0.5905], ["In", "4a", 0, 0, 0]], "relaxed_in": "r²SCAN", "starting_structure": "a calculated one from the Alexandria database"}, "values": {"sites": {"Ca1": {"Vzz_1e21_V_per_m2": 0.36, "asymmetry": 0.03, "isotope": "43Ca", "quadrupole_coupling_size_MHz": 0.355, "highest_NQR_line_MHz": 0.076}, "Ca2": {"Vzz_1e21_V_per_m2": 2.55, "asymmetry": 0.4, "isotope": "43Ca", "quadrupole_coupling_size_MHz": 2.51, "highest_NQR_line_MHz": 0.529}, "Pt1": {"Vzz_1e21_V_per_m2": -30.1, "asymmetry": 0.63, "Vzz_axis": "along c"}, "Pt2": {"Vzz_1e21_V_per_m2": 22.6, "asymmetry": 0.7, "Vzz_axis": "at 85° to its shortest bond (to Pt)"}, "In": {"Vzz_1e21_V_per_m2": 24.2, "asymmetry": 0.29, "isotope": "115In", "quadrupole_coupling_size_MHz": 453, "highest_NQR_line_MHz": 74.9}}}, "ground_state": {"method": "r²SCAN", "program": "dft", "energy_above_hull_meV_per_atom": 29, "magnetic_order": "none"}, "notes_on_the_results": {"notes": ["By Löwdin's projections in the DFT code, Pt1's d orbitals hold 9.15 electrons, and dxy + dx²−y² − (dxz + dyz)/2 − dz² is +0.12, with z along the axis of Vzz; Pt2's d orbitals hold 9.15 electrons, and dxy + dx²−y² − (dxz + dyz)/2 − dz² is −0.11, with z along the axis of Vzz. These counts move charge from anions to cations, so they compare only between sites with like neighbours, and to about 0.03 electron. A positive imbalance makes Vzz more positive, but uneven p orbitals, which aren't counted, often outweigh it.", "The gradient at Pt1 and Pt2 is what is left of large parts that cancel.", "At Ca1, Ca2 and In, a coarser mesh of k-points may change the gradient by up to a quarter, or by 0.04 × 10²¹ V/m² where it is small.", "We haven't compared a gradient at Pt1 and Pt2 with measurement, so the known error doesn't cover it."]}, "run_times": {"this_property": ["r²SCAN single point with electric field gradients (14 atoms, 648 k-points): 3.4 min on 4 vCPUs (Intel Xeon).", "r²SCAN single point with electric field gradients on a coarser k-mesh as a check (14 atoms, 288 k-points): 50 s on 4 vCPUs (Intel Xeon).", "r²SCAN single point (14 atoms, 288 k-points): 20 s on 16 vCPUs (AMD EPYC).", "Together these used 22 vCPU-minutes."]}}